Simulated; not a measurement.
{"material": "amorphous HfSiO₄", "defect": "P in place of Hf", "method": "These results are calculated by density functional theory, in the hybrid HSE06 unless a key names another functional. The film is modelled by 6 periodic cells, with no surface, which were chosen from 8 for a low energy, a wide gap and few dangling bonds. First the learned potential PET-MAD-S 1.6 quenched them from the melt at about 70 K/ps, with springs to keep hot anions from pairing. r²SCAN then aged each by keeping whichever of over 100 local disturbances lowered it, and r²SCAN+rVV10 relaxed it to zero stress. Plain r²SCAN then relaxed its atoms once more. Each site is a random Hf atom of a cell. The film only relaxes about the defect, and isn't melted or annealed with it, so an impurity that was there during growth may be bonded otherwise. Our plane-wave PAW DFT code relaxed each charge at fixed volume and spin, first in r²SCAN (500 eV) from distorted starts and from the neighbouring charges' structures, and then in HSE06 (450 eV) from the best of those, at Γ. Spin–orbit coupling and zero-point motion are left out. Charged cells have Kumagai and Oba's correction, and vertical levels that of Gake et al., both in our own code, with the film's dielectric constants from perturbation theory in r²SCAN, at Γ in one to three of its cells.", "known_error": "In our tests, mostly on vacancies, H and main-group guests in oxides and nitrides, a site's thermodynamic level in HSE06 moved by 0.05 eV in VASP at the same structures (root mean square), by 0.2 in a cell four times as large, and by 0.2 with 60% more starts, which moved a mean of six sites by 0.1. Most hardly moved, and a few by 1 eV or more. Those starts moved HSE06's vertical levels by 0.4 eV, and formation energies in both HSE06 and r²SCAN by 0.2, apart from two sites in Si₃N₄. Where we compared them, HSE06's gaps of such cells lay from about 1.5 eV under measured ones (SiO₂ and AlN) to about 1 over (Nb₂O₅), so whether a level near an edge is in a real film's gap isn't settled.", "check_against_measurements": "In HSE06, eleven vertical levels in amorphous oxides were 0.9 eV from measured absorption, photoemission and detrapping energies (root mean square), which misses our bar of 0.6, though an absorption also has the attraction that these leave out. The error in a change was 1.2 eV, against 2.1 for predicting none. HSE06's thermodynamic levels in two silicate glasses failed against redox potentials in melts: under 80% of pairs were in order, and changes were worse than predicting none. A melt compensates each charge and these cells don't, and the errors follow the defect's charge, by about 1 eV for each unit.", "definitions": "A level is the Fermi level at which two relaxed charges are equal in energy, whatever barrier lies between them. A vertical level keeps the atoms of its first charge, and has no attraction between electron and hole. Each method's edges are its own highest filled and lowest empty levels of the same cell with nothing added. They can be tail states, and they and the film's own traps can lie on the miscoordinated atoms that a fast quench leaves. U is the level at which a charge gains an electron less that at which it loses one. It is given only at sites where every carrier is on or beside the defect, and the spin on the P changes in both steps with no bond between anions made or broken, so its mean needn't be the difference of the mean levels. A carrier counts as spread if under about half of it lies in a sphere of 15 atoms' volume. So small a cell can't hold a shallow, hydrogen-like state. A state with no unpaired electron is spin-restricted. Each method has its own state of each charge, which is the lowest that it found, except that one with a spread carrier has to be 0.7 eV lower to count, and one with a carrier trapped elsewhere 0.5 eV. Charges that weren't tried can be lower, as the film itself can trap further carriers. A bond is any contact within 0.45 Å of the covalent radii's sum that no third atom bridges at over 80°. Formation energies have the Fermi level at the method's own valence edge, and exchange atoms with black P and hcp Hf. They leave out what the glass itself gained, where undoing the defect shows a gain. If the P held all the change, its formal valence would be the charge plus 4. An atom's spin or share is that in its Voronoi cell.", "charges_tried": ["+1", "0", "−1"], "site": "1 of 6", "place_angstrom": [10.59, 7.65, 10.1], "bonds_of_the_Hf_that_was_there_in_r2scan": "O at 1.93, O at 1.94, O at 2.14, O at 2.17, O at 2.21, O at 2.32 Å", "the_host_cells_atoms_by_number_of_bonds_in_r2scan": {"Hf": {"5": 2, "6": 12, "7": 2, "8": 2}, "O": {"2": 36, "3": 31, "4": 5}, "Si": {"4": 17, "5": 1}}, "structure_before_relaxing_made_from_the_r2scan_host": {"lattice_angstrom": [[11.572, 0.355, 0.356], [0.357, 11.033, -0.283], [0.352, -0.285, 11.253]], "positions_angstrom": {"Hf1": [3.25, 3.2, 6.67], "Hf2": [8.77, 5.44, 6.01], "Hf3": [0.59, 6.2, 6.61], "Hf4": [2.67, 8.62, 6.15], "Hf5": [2.84, 6.57, 9.41], "Hf6": [0.67, 9.71, -0.12], "Hf7": [3.5, 2.41, 3.36], "Hf8": [0.32, 1.63, 1.77], "Hf9": [6.57, 3.13, 6.55], "Hf10": [3.47, 0.75, 0.31], "Hf11": [0.49, 3.52, 4.79], "Hf12": [5.27, 6.72, 6.67], "Hf13": [1.68, 0.74, 9.2], "Hf14": [11.48, 4.37, 10.07], "Hf15": [1.31, 0.48, 5.88], "Hf16": [6.05, 4.79, 9.26], "Hf17": [9.54, 1.51, 6.75], "O18": [0.95, 11.45, 3.17], "O19": [2.25, 2.2, 5.0], "O20": [1.36, 9.3, 1.7], "O21": [9.23, 7.22, 6.86], "O22": [10.44, 0.63, 1.52], "O23": [2.72, 4.37, 1.02], "O24": [3.57, 7.61, -0.39], "O25": [12.03, 2.6, 9.55], "O26": [6.79, 7.86, 6.3], "O27": [2.51, 6.87, 7.48], "O28": [1.27, 7.74, 10.05], "O29": [8.77, 8.81, 4.76], "O30": [7.35, 1.3, 6.93], "O31": [4.82, 6.25, 8.56], "O32": [0.79, 5.78, 1.98], "O33": [4.19, 7.6, 5.08], "O34": [7.98, 6.93, 1.69], "O35": [8.7, 7.55, 10.51], "O36": [-0.24, 2.93, 3.08], "O37": [8.14, 6.01, 4.29], "O38": [10.87, 5.4, 5.78], "O39": [4.35, 8.7, 7.47], "O40": [11.38, 2.32, 6.17], "O41": [5.96, 10.83, 7.88], "O42": [2.33, 1.64, 7.45], "O43": [4.88, 3.63, 7.69], "O44": [1.59, -0.82, 7.57], "O45": [10.54, 9.04, 8.75], "O46": [7.94, 2.31, 10.97], "O47": [0.63, 8.27, 6.69], "O48": [7.37, 4.51, 2.29], "O49": [1.61, 0.21, 11.35], "O50": [9.88, 5.38, 2.55], "O51": [4.13, 5.16, 5.46], "O52": [1.75, 9.58, 4.54], "O53": [8.53, -0.8, 2.84], "O54": [9.13, 0.39, 5.13], "O55": [3.86, 10.68, 9.33], "O56": [8.26, 9.83, 7.06], "O57": [7.31, 3.33, 8.68], "O58": [2.26, 4.65, 9.83], "O59": [8.8, 3.46, 6.42], "O60": [4.78, 4.02, 10.45], "O61": [3.35, 6.24, 2.9], "O62": [3.01, 2.12, 10.37], "O63": [1.59, 4.37, 6.51], "O64": [11.44, 6.11, 8.83], "O65": [4.05, 9.95, 0.64], "O66": [9.31, 1.62, 8.73], "O67": [11.15, 5.99, 11.46], "O68": [11.04, 9.53, 3.81], "O69": [12.18, 10.65, 9.55], "O70": [4.76, 1.98, 5.74], "O71": [7.08, 1.96, 2.25], "O72": [11.33, 11.1, 6.94], "O73": [7.05, 5.64, 10.69], "O74": [2.15, 4.15, 3.54], "O75": [9.59, 4.01, 9.84], "O76": [5.38, 1.24, 0.36], "O77": [3.33, -0.32, 5.83], "O78": [6.33, 10.63, 5.29], "O79": [10.3, 9.41, 0.4], "O80": [6.86, 3.3, 4.59], "O81": [6.02, 8.14, 0.68], "O82": [4.99, 3.48, 2.77], "O83": [5.7, 8.91, 9.7], "O84": [4.37, 0.65, 3.6], "O85": [2.46, 1.77, 1.84], "O86": [7.9, 0.17, 0.53], "O87": [1.85, 6.72, 5.0], "O88": [11.48, 3.96, 0.87], "O89": [6.81, 5.27, 6.91], "Si90": [6.59, 3.31, 3.01], "Si91": [7.07, 10.86, 6.71], "Si92": [3.26, 3.67, 10.72], "Si93": [2.26, 5.2, 2.3], "Si94": [9.12, -0.37, 1.41], "Si95": [0.91, 9.81, 3.16], "Si96": [11.12, 5.43, 1.56], "Si97": [4.96, 9.76, 8.54], "Si98": [8.31, 8.41, 6.26], "Si99": [9.52, 10.05, 4.04], "Si100": [4.74, 8.7, -0.11], "Si101": [7.26, 7.19, 0.26], "Si102": [11.75, 9.94, 8.05], "Si103": [6.94, 1.49, 0.7], "Si104": [8.58, 2.77, 9.56], "Si105": [3.35, 6.29, 4.53], "Si106": [4.61, 0.39, 5.17], "Si107": [8.31, 5.74, 2.7], "P108": [10.59, 7.65, 10.1]}}, "gap_in_hse06_ev": 5.88, "gap_in_r2scan_ev": 4.72, "levels": [{"charges": "+1/0", "above_valence_edge_in_hse06_ev": 4.95, "below_conduction_edge_in_hse06_ev": 0.92, "above_valence_edge_in_r2scan_ev": 3.96}, {"charges": "0/−1", "above_valence_edge_in_hse06_ev": 2.27, "below_conduction_edge_in_hse06_ev": 3.61, "above_valence_edge_in_r2scan_ev": 1.52}, {"charges": "+1/−1", "above_valence_edge_in_hse06_ev": 3.61, "below_conduction_edge_in_hse06_ev": 2.27, "above_valence_edge_in_r2scan_ev": 2.74}], "vertical_levels": [{"from_charge": "0", "to_charge": "+1", "above_valence_edge_in_hse06_ev": -0.39, "below_conduction_edge_in_hse06_ev": 6.27, "notes_on_hse06": ["Here it lies within the valence band."]}, {"from_charge": "0", "to_charge": "−1", "above_valence_edge_in_hse06_ev": 4.31, "below_conduction_edge_in_hse06_ev": 1.57}, {"from_charge": "−1", "to_charge": "0", "above_valence_edge_in_hse06_ev": 0.49, "below_conduction_edge_in_hse06_ev": 5.39}], "u_by_charge_in_hse06_ev": {"0": -2.69}, "states_in_hse06": [{"charge": "+1", "unpaired_electrons": 0, "lowest_of_the_charges_tried_at_fermi_levels": "below 3.61 eV", "formation_energy_in_r2scan_ev": 2.97, "correction_included_in_hse06_ev": -0.1, "bonds_of_the_added_P": "O at 1.50, O at 1.50, O at 1.53, O at 1.64 Å", "unpaired_electrons_tried_in_either_method": [0], "starts": {"HSE06": 1, "r²SCAN": 12}, "largest_force_ev_per_angstrom": 0.009, "relaxed_positions_of_atoms_that_moved_over_0.15_angstrom": {"Hf6": [0.45, 9.61, -0.4], "Hf7": [3.47, 2.34, 3.21], "Hf8": [0.27, 1.39, 1.65], "Hf10": [3.37, 0.59, 0.23], "Hf11": [0.61, 3.59, 4.89], "Hf13": [1.6, 0.94, 9.16], "Hf14": [11.38, 4.51, 10.22], "Hf15": [1.37, 0.49, 5.73], "O20": [1.14, 9.5, 1.55], "O22": [10.23, 0.56, 1.5], "O23": [2.8, 4.2, 1.11], "O24": [3.83, 7.24, -0.28], "O25": [12.03, 2.81, 9.52], "O28": [2.05, 8.18, 10.01], "O32": [0.73, 5.49, 2.03], "O35": [8.71, 7.72, 10.69], "O36": [-0.14, 3.08, 2.96], "O45": [10.99, 8.5, 9.88], "O46": [7.81, 2.1, 10.88], "O47": [0.42, 8.3, 6.87], "O49": [1.4, 0.17, 11.21], "O50": [9.77, 5.25, 2.38], "O53": [8.32, -0.7, 3.04], "O58": [2.22, 4.73, 10.03], "O63": [1.7, 4.38, 6.4], "O64": [11.62, 5.77, 8.73], "O65": [3.88, 9.81, 0.6], "O67": [10.81, 6.43, 11.33], "O69": [11.98, 10.75, 9.35], "O72": [11.4, 11.19, 6.79], "O75": [9.52, 3.97, 10.09], "O76": [5.25, 1.13, 0.41], "O79": [10.06, 9.15, 0.87], "O81": [6.04, 8.29, 0.71], "O83": [5.51, 8.85, 9.69], "O85": [2.36, 1.55, 1.78], "O86": [7.74, 0.0, 0.61], "O88": [11.44, 3.73, 0.91], "Si94": [8.92, -0.43, 1.6], "Si96": [11.2, 4.65, 2.22], "Si102": [11.99, 10.13, 7.85], "Si103": [6.83, 1.37, 0.69], "P108": [10.22, 7.76, 10.94]}}, {"charge": "0", "unpaired_electrons": 1, "carriers": "on or beside the defect", "formation_energy_in_r2scan_ev": 6.93, "bonds_of_the_added_P": "O at 1.51, O at 1.53, O at 1.63 Å", "atoms_with_most_spin": [{"atom": "P108", "spin": 0.58}, {"atom": "O45", "spin": 0.15, "from_the_added_atom_angstrom": 1.5, "bonds": "P at 1.51, Si at 1.91 Å"}, {"atom": "O35", "spin": 0.11, "from_the_added_atom_angstrom": 1.5, "bonds": "P at 1.53, Si at 1.71 Å"}], "unpaired_electrons_tried_in_either_method": [1], "starts": {"HSE06": 2, "r²SCAN": 22}, "largest_force_ev_per_angstrom": 0.028, "relaxed_positions_of_atoms_that_moved_over_0.15_angstrom": {"O24": [3.78, 7.36, -0.36], "O28": [1.69, 7.92, 10.04], "O29": [8.64, 8.89, 4.68], "O32": [0.71, 5.59, 2.19], "O34": [8.21, 6.98, 1.49], "O35": [8.58, 8.03, 10.44], "O37": [8.25, 6.13, 4.15], "O45": [10.23, 9.21, 8.88], "O46": [7.79, 2.39, 10.83], "O47": [0.57, 8.22, 6.98], "O48": [7.14, 4.77, 2.22], "O50": [9.77, 5.09, 2.44], "O52": [1.66, 9.5, 4.63], "O57": [7.39, 3.46, 8.56], "O64": [11.7, 5.89, 8.76], "O67": [11.32, 5.79, 11.55], "O71": [7.15, 2.16, 2.15], "O73": [7.22, 5.85, 10.48], "O79": [10.16, 9.5, 0.19], "O86": [7.91, 0.32, 0.48], "O88": [11.58, 3.74, 1.01], "O89": [6.84, 5.31, 6.73], "Si90": [6.54, 3.45, 2.94], "Si94": [9.08, -0.22, 1.4], "Si96": [11.14, 5.21, 1.63], "P108": [10.04, 8.39, 10.13]}}, {"charge": "−1", "unpaired_electrons": 0, "carriers": "on or beside the defect", "lowest_of_the_charges_tried_at_fermi_levels": "above 3.61 eV", "formation_energy_in_r2scan_ev": 8.46, "correction_included_in_hse06_ev": 0.32, "bonds_of_the_added_P": "O at 1.58, O at 1.59, O at 1.78 Å", "unpaired_electrons_tried_in_either_method": [0, 2], "starts": {"HSE06": 1, "r²SCAN": 22}, "largest_force_ev_per_angstrom": 0.019, "relaxed_positions_of_atoms_that_moved_over_0.15_angstrom": {"Hf2": [8.8, 5.44, 5.85], "Hf4": [2.53, 8.57, 6.34], "Hf15": [1.47, 0.45, 5.78], "O18": [1.07, 11.38, 3.27], "O21": [9.18, 7.23, 6.71], "O24": [3.8, 7.3, -0.34], "O28": [1.73, 7.87, 10.1], "O29": [8.67, 8.89, 4.67], "O32": [0.71, 5.61, 2.17], "O33": [4.07, 7.7, 5.12], "O34": [8.21, 7.01, 1.49], "O35": [8.49, 8.19, 10.56], "O36": [-0.26, 2.78, 3.19], "O37": [8.27, 6.15, 4.13], "O40": [11.46, 2.23, 6.26], "O44": [1.65, -0.69, 7.47], "O45": [10.03, 9.27, 8.98], "O46": [7.66, 2.36, 10.82], "O47": [0.47, 8.2, 7.08], "O48": [7.17, 4.78, 2.2], "O50": [9.79, 5.11, 2.41], "O52": [1.69, 9.48, 4.65], "O57": [7.42, 3.53, 8.59], "O63": [1.68, 4.34, 6.39], "O64": [11.57, 5.68, 8.67], "O65": [3.91, 9.81, 0.6], "O67": [11.39, 5.75, 11.51], "O71": [7.1, 2.18, 2.17], "O72": [11.05, 10.93, 7.04], "O73": [7.2, 5.92, 10.49], "O75": [9.57, 3.97, 10.05], "O77": [3.4, -0.23, 5.66], "O79": [10.18, 9.52, 0.24], "O80": [6.92, 3.48, 4.52], "O84": [4.55, 0.72, 3.52], "O86": [7.89, 0.34, 0.53], "O88": [11.6, 3.71, 1.03], "O89": [6.85, 5.32, 6.71], "Si90": [6.55, 3.5, 2.96], "Si96": [11.17, 5.2, 1.61], "Si101": [7.29, 7.39, 0.22], "Si102": [11.38, 9.87, 8.19], "Si106": [4.72, 0.46, 5.09], "Si107": [8.35, 5.8, 2.56], "P108": [10.01, 8.18, 10.15]}}]}